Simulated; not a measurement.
{"formula": "Li2MoO4", "space_group": "R-3", "property": "relaxed structure and ground state", "method": {"name": "SCAN", "program": "VASP 6.6.1", "in_general": "The crystal is relaxed with density functional theory in VASP, a plane-wave PAW code, using SCAN, a meta-GGA functional, with spin. DFT starts from a learned potential's guess (PET-MAD or PET-OMat) where that lies near the starting structure, and from the starting structure too where the guess goes far. A few collinear magnetic orders are tried wherever a moment survives, and the relaxation keeps the starting symmetry unless such an order lowers it. All this is at 0 K, for perfectly ordered crystals, without zero-point energy, spin–orbit coupling, a Hubbard U or long-range dispersion forces. VASP gives the energies, forces and stresses, and our own optimiser moves the atoms and the cell, with the stress corrected for the finite cutoff."}, "values": {"volume_Å3_per_atom": 13.34, "density_g_per_cm3": 3.09, "formation_energy_eV_per_atom": -2.343, "band_gap_eV": 4.82, "least_direct_gap_eV": 4.86, "magnetic_order": "none"}, "structure": {"cell": {"a": 14.28, "c": 9.52}, "sites": [["Li", "18f", 0.019, 0.2114, 0.4139], ["Li", "18f", 0.0231, 0.2138, 0.0852], ["Mo", "18f", 0.0195, 0.2152, 0.7494], ["O", "18f", 0.0013, 0.3285, 0.7482], ["O", "18f", 0.0877, 0.2139, 0.5952], ["O", "18f", 0.0897, 0.2154, 0.9029], ["O", "18f", 0.0985, 0.2087, 0.2499]], "relaxed_in": "SCAN", "starting_structure": "a measured one from the Crystallography Open Database", "before_relaxation": {"space_group": "R-3", "cell": {"a": 14.318, "c": 9.576}, "sites": [["Li", "18f", 0.0194, 0.2117, 0.4139], ["Li", "18f", 0.0242, 0.2136, 0.0851], ["Mo", "18f", 0.0193, 0.2151, 0.7494], ["O", "18f", 0.0019, 0.3283, 0.7487], ["O", "18f", 0.0875, 0.2138, 0.5965], ["O", "18f", 0.0889, 0.2145, 0.9019], ["O", "18f", 0.0996, 0.2098, 0.2502]]}}, "measured": ["Measured at 150 K: a = 14.318 Å and c = 9.576 Å (Yip et al., Dalton Transactions, 2009; COD 7024042). The relaxed volume is 1.1% smaller. In the measured cell, the relaxed fractional coordinates put every atom within 0.02 Å of its measured place."], "notes_on_the_results": {"notes": ["Relaxed Li₂MoO₄: space group R-3, 42 atoms in the primitive cell, 13.34 Å³ per atom, 3.09 g/cm³", "Neighbours: Li1 and Li2 have 4 O at 1.92 to 1.98 Å [LiO₄ tetrahedron, angles 100 to 116°]. Mo has 4 O (1 at 1.76 and 3 at 1.77 Å) [MoO₄ tetrahedron]. O1, O2, O3 and O4 have 1 Mo at 1.76 to 1.77 Å and 2 Li at 1.92 to 1.98 Å. The shortest Li–Li distance is 3.13 Å and Li–Mo 3.19 Å.", "Formation energy: −2.343 eV per atom, from bcc Li (space group Im-3m), bcc Mo (space group Im-3m) and O₂ molecules.", "Magnetism: no moments survive from a start with parallel spins.", "Band gap (SCAN): 4.82 eV, indirect, from Γ to a point near the zone-boundary point k = (1, 0, 0). The least direct gap is 4.86 eV, at a point near k = (0.01, 0.84, 0.02). Here k is in the reciprocal axes of the conventional cell."]}, "run_times": {"this_calculation": ["The learned potential PET-MAD, first guess at the structure, which DFT may not use (42 atoms): 11 s on 4 vCPUs (AMD EPYC).", "VASP, SCAN single point, 2 runs (42 atoms): 7.2 min (2×2×2 k-mesh, spin-polarised, light settings) and 11 min (54 k-points) on 16 vCPUs (AMD EPYC).", "The learned potential PET-OMat, finite-difference Hessian to precondition DFT's relaxation (42 atoms): 14 s on 4 vCPUs (AMD EPYC).", "VASP, SCAN relaxation (42 atoms, 2×2×2 k-mesh, 5 steps): 18 min on 16 vCPUs (Intel Xeon).", "VASP, SCAN single point with band energies (42 atoms, 3×3×3 k-mesh, bands at 90 k-points): 56 min on 16 vCPUs (AMD EPYC).", "Together these used 24 vCPU-hours."]}}